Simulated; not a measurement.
{"formula": "Li21Fe4O16", "space_group": "C2", "property": "Bader charges", "method": {"name": "r²SCAN+U (U = 2.5 eV on Fe), with Bader's analysis of the density", "program": "our DFT code", "known_error": "In our tests on over 100 crystals, our DFT code's and VASP's mean charges of an element differed by 0.01 e in the median, and by about 0.3 e at most, in perchlorates, where our DFT code's match a calculation with all the electrons."}, "notes": ["Sites are numbered by element in the order of the structure's list, and are given only where an element's atoms differ by 0.05 e or more.", "A Bader charge is not an oxidation state: in a salt it's usually smaller, and in an alloy it also counts how the atoms share the space.", "Our own script averages the atoms' charges, and gives any maximum of the density on a bond between two like atoms of a non-metal or metalloid to those atoms.", "The remaining notes are on the crystal's structure and ground state.", "In our tests on oxides, the gap in r²SCAN with a U missed measured ones by 0.5 eV on average, and was about as often too wide as too narrow.", "r²SCAN+U can choose the wrong magnetic order, or give one to a crystal that really has none."], "caution": "The crystal's structure or ground state is in some doubt; see the notes after the results.", "structure": {"cell": {"a": 8.963, "b": 9.33, "c": 9.278, "beta": 90.36}, "sites": [["Li", "2a", 0, 0, 0], ["Li", "2a", 0, 0.4521, 0], ["Li", "2b", 0, 0.0074, 0.5], ["Li", "4c", 0.0044, 0.508, 0.7393], ["Li", "4c", 0.2045, 0.7347, 0.746], ["Li", "4c", 0.2049, 0.7417, 0.2351], ["Li", "4c", 0.212, 0.2392, 0.5102], ["Li", "4c", 0.2147, 0.2367, 0.0082], ["Li", "4c", 0.2223, 0.4867, 0.5262], ["Li", "4c", 0.2232, 0.9849, 0.2207], ["Li", "4c", 0.2246, 0.9887, 0.7232], ["Li", "4c", 0.2467, 0.4877, 0.0293], ["Fe", "2a", 0, 0.7289, 0], ["Fe", "2b", 0, 0.7314, 0.5], ["Fe", "4c", 0.0005, 0.2291, 0.7475], ["O", "4c", 0.1298, 0.1159, 0.8621], ["O", "4c", 0.1276, 0.3622, 0.153], ["O", "4c", 0.1304, 0.6171, 0.3853], ["O", "4c", 0.1341, 0.1171, 0.365], ["O", "4c", 0.1357, 0.5965, 0.8901], ["O", "4c", 0.1364, 0.3567, 0.6594], ["O", "4c", 0.1383, 0.8586, 0.5889], ["O", "4c", 0.1455, 0.8632, 0.0822]], "relaxed_in": "r²SCAN+U (U = 2.5 eV on Fe)", "starting_structure": "a calculated one from the Materials Project"}, "values": {"mean_charges_e": {"Li": 0.88, "Fe": 1.6, "O": -1.55}, "charges_of_unlike_sites_e": {"Fe1": 1.25, "Fe2": 1.71, "Fe3": 1.72, "O1": -1.53, "O2": -1.56, "O3": -1.54, "O4": -1.53, "O5": -1.63, "O6": -1.52, "O7": -1.52, "O8": -1.6}, "mean_basin_volumes_Å3": {"Li": 3.0, "Fe": 10.9, "O": 17.6}}, "ground_state": {"method": "r²SCAN+U", "program": "our DFT code", "energy_above_hull_meV_per_atom": 30, "magnetic_order": "ferromagnetic", "kind_of_order_is_decided_in_this_method": false}, "notes_on_the_results": {"notes": ["The remaining notes are on the crystal's structure and ground state.", "The lowest calculated mixture of competing phases rests on the fitted energy of Fe, with which that metal's compounds are usually off by 0.1 eV for each of its atoms, and seldom by over 0.3. Alloys and other metal-rich compounds of Fe are left out in r²SCAN+U, and one of them might lower the mixture.", "The magnetic order is undecided, since the lowest states are too close to rank with confidence."]}, "run_times": {"this_property": ["Our DFT code, r²SCAN+U single point with Bader charges (41 atoms, 96 k-points, spin-polarised): 2.2 min on 16 vCPUs (Intel Xeon)."]}}